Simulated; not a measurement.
{"material": "amorphous SiO₂/largely crystalline HfO₂ with an oxide layer of 75% Nb and 25% Li", "family": "dipole layers between amorphous silica and largely crystalline hafnia", "design": {"dopant": "Li", "codopant": "Nb", "share": 75}, "added_cations_1e14_per_cm2": {"Li": 1.81, "Nb": 5.44}, "method": "Learned potentials made this structure. NEP89 quenched the two films, and PET-MAD relaxed them, and then, with every mass set to 25 u, melted the middle of the stack at 5000 K, held it at 3200 K for 4.5 ps, cooled it to 1400 K in 9 ps and then to 100 K, and relaxed it. r²SCAN at 500 eV (PAW, Γ point, dipole correction) then relaxed it for up to 12 steps, towards 0.12 eV/Å. Atoms tagged 0 stayed where the potentials put them, and those tagged 2 moved as one body. The undoped stacks' and crystalline oxides' values were calculated beforehand in the DFT code, with the same PAW files. A threshold shift is the vacuum step of a blank, which is the same stack with a layer of HfO₂, less this stack's.", "check_against_measurements": "This method missed its check: for six elements, differences between mean shifts were 0.32 V off, where 0.25 was allowed and predicting no change gives 0.44. That supports a large change's direction, and not its size. The other quantities are unchecked. No measured shift was compared for Li. No measured shift was compared for Nb.", "limits": "There is no silicon channel, gate metal or fixed charge, and the layer was put at the interface by hand. The potentials have no explicit long-range electrostatics. PET-MAD's energies favour large dipoles more than r²SCAN's do, so it probably exaggerates differences between layers. The slab's free faces can set its gap. The melt's height is fixed by an assumed volume for each oxide, which the added thickness mostly repeats.", "note": "This is one small glass. Its step scatters from glass to glass by 0.6 to 1.2 V, depending on the layer, so only the mean of many is a prediction. A state's shares are as the DFT code divides it among the atoms, and another division would give other shares.", "zero_of_the_shifts": "The blank only adds HfO₂ to HfO₂, which should shift nothing, yet its vacuum step lies 0.26 ± 0.05 V from that of the stack with no layer, for an unknown cause. So the zero of these shifts is unsure by about that much, and those from the blank were mostly more negative than the measured ones.", "threshold_shift_of_all_cells_V": {"mean": -0.38, "standard_error": 0.066, "cells": 128, "mean_from_the_stack_with_no_layer": -0.116}, "r2SCAN": {"vacuum_step_hafnia_less_silica_eV": -1.91, "slab_gap_eV": 3.536, "highest_filled_state_shares": {"O": 0.95, "Si": 0.01, "Hf": 0.01, "Nb": 0.03, "Li": 0.0}, "lowest_empty_state_shares": {"O": 0.33, "Si": 0.0, "Hf": 0.06, "Nb": 0.6, "Li": 0.0}, "threshold_shift_V": 0.27, "largest_force_left_eV_per_angstrom": 0.089, "dopants": {"Li": {"effective_coordination_number": 3.34, "oxygen_bond_angstrom": 1.964, "share_of_its_oxygens_on_Si": 0.29, "share_of_its_oxygens_on_Hf": 0.57}, "Nb": {"effective_coordination_number": 4.32, "oxygen_bond_angstrom": 1.909, "share_of_its_oxygens_on_Si": 0.15, "share_of_its_oxygens_on_Hf": 0.73}}, "Si_O_Si_bridges": 43, "oxygens_on_one_Si": 10, "O_O_bonds": 0}, "HSE06_on_that_structure": {"vacuum_step_hafnia_less_silica_eV": -2.063, "slab_gap_eV": 4.597}, "structure_from_the_learned_potentials": {"cell_angstrom": [10.5, 10.5, 29.0], "elements": "O O Si O Si O Si O O O O Si O Si O O Si O O O O O O Si O O O O Si O O O Si Si Si O O Si O O Si O Si O O Si Si O O Si O Si Si O Si Si O O O O O O O O O O O Si O O Si Si O O Hf Hf O O O Hf Hf O O O O Hf Hf O Hf O Hf Hf O O O O O O O Hf Hf O O O O O O O O O Hf Hf O O O Hf Hf O O Hf O Hf O O O O Hf O Hf Hf O Hf Hf O O O O O Hf O Hf O O O O Nb O Li Li Nb O O O O Nb O Nb O O O O Nb O O Nb O O O", "tags": "000011001110110101010000001100001000010110110011101011110100011001001010111221221112122122212111212211112111122112121222212221112221122212121221111111111111111111111111", "positions_angstrom": [[2.664, 7.051, 7.433], [5.564, 3.476, 7.905], [6.219, 0.589, 6.934], [2.446, 10.055, 8.844], [4.24, 4.139, 11.769], [8.195, 9.37, 11.274], [6.163, 3.412, 6.404], [1.375, 8.033, 5.4], [7.654, 6.967, 13.934], [6.66, 6.558, 9.931], [9.996, 7.285, 12.288], [8.824, 4.387, 7.222], [4.854, 5.665, 11.72], [6.589, 9.734, 11.464], [7.292, 1.156, 8.047], [0.816, 5.522, 10.817], [5.41, 6.345, 5.911], [4.087, 7.144, 9.76], [6.736, 7.254, 5.601], [0.03, 10.136, 9.97], [0.376, 8.959, 7.652], [8.032, 5.595, 7.902], [9.531, 3.603, 8.462], [0.558, 3.048, 8.484], [3.46, 4.846, 8.483], [6.916, 9.828, 6.2], [4.837, 8.745, 18.177], [6.268, 0.258, 10.216], [0.179, 8.973, 6.053], [4.008, 6.889, 5.216], [3.392, 2.081, 8.505], [5.607, 4.732, 5.587], [1.137, 4.015, 11.276], [7.649, 8.38, 6.392], [3.836, 6.4, 8.36], [9.908, 4.815, 6.082], [5.872, 1.86, 5.938], [9.302, 7.13, 13.775], [5.21, 6.528, 7.509], [1.147, 7.927, 10.083], [9.428, 10.44, 11.077], [7.77, 8.082, 8.002], [5.346, 6.932, 10.787], [9.298, 6.918, 9.769], [9.162, 8.438, 5.754], [3.307, 0.58, 7.882], [7.921, 6.794, 8.967], [6.387, 0.133, 12.767], [10.378, 3.382, 12.055], [0.934, 4.253, 5.976], [2.585, 4.073, 12.081], [4.21, 3.451, 8.768], [7.263, 1.426, 9.651], [4.307, 8.164, 15.339], [1.047, 9.238, 9.107], [6.756, 6.101, 14.99], [0.987, 2.714, 5.354], [4.482, 3.429, 10.355], [1.383, 4.032, 7.505], [1.86, 5.415, 5.343], [4.829, 0.07, 7.63], [1.239, 3.079, 9.934], [8.733, 1.272, 10.424], [2.594, 0.757, 6.427], [7.766, 3.491, 6.422], [6.287, 6.825, 16.452], [0.278, 0.039, 5.547], [2.464, 6.873, 5.813], [5.225, 5.772, 14.54], [0.528, 1.597, 7.736], [0.04, 6.93, 10.789], [1.073, 1.298, 6.206], [0.607, 3.577, 16.014], [7.984, 0.822, 15.047], [9.492, 4.676, 16.072], [2.438, 8.842, 23.363], [0.968, 8.845, 21.969], [10.073, 0.303, 12.499], [8.939, 8.853, 21.762], [2.44, 1.84, 23.362], [3.502, 8.769, 19.716], [2.787, 2.155, 15.419], [4.97, 7.114, 20.18], [1.292, 0.093, 23.783], [4.657, 0.452, 14.716], [2.439, 5.338, 23.36], [10.356, 3.591, 22.247], [9.746, 3.48, 20.032], [7.693, 5.344, 23.347], [3.737, 7.091, 23.733], [5.102, 7.093, 22.257], [8.872, 1.632, 19.564], [3.736, 0.091, 23.738], [4.85, 3.899, 20.106], [2.415, 7.044, 19.617], [9.972, 7.078, 20.089], [8.939, 1.843, 21.765], [3.198, 4.684, 15.72], [0.971, 5.341, 21.964], [5.1, 0.092, 22.26], [9.084, 5.29, 19.62], [10.009, 5.963, 14.643], [7.659, 2.68, 13.111], [8.694, 3.016, 17.204], [3.685, 8.846, 21.777], [6.926, 1.782, 18.661], [0.263, 8.674, 18.178], [6.144, 0.056, 16.928], [1.367, 1.95, 18.223], [6.214, 8.844, 21.964], [5.103, 3.592, 22.256], [5.999, 1.769, 13.828], [6.165, 2.567, 15.785], [6.217, 1.841, 21.97], [7.256, 5.374, 19.065], [10.358, 7.093, 22.246], [6.114, 6.884, 18.498], [8.99, 7.096, 23.715], [6.546, 0.09, 23.782], [7.692, 8.844, 23.348], [8.942, 5.344, 21.762], [2.957, 1.769, 19.654], [1.292, 3.593, 23.784], [8.988, 0.095, 23.725], [3.688, 1.839, 21.776], [9.148, 0.37, 17.945], [6.319, 10.219, 18.894], [3.818, 2.571, 18.09], [7.694, 1.841, 23.353], [10.354, 0.095, 22.25], [3.737, 3.588, 23.732], [9.653, 10.453, 14.387], [0.854, 0.082, 17.616], [6.217, 5.344, 21.962], [6.547, 3.596, 23.778], [1.295, 7.09, 23.778], [9.855, 5.762, 17.737], [8.987, 3.594, 23.718], [9.236, 9.027, 19.594], [3.688, 5.338, 21.776], [1.154, 6.789, 18.03], [0.97, 1.844, 21.968], [6.548, 7.094, 23.776], [2.291, 10.32, 19.423], [4.768, 0.122, 20.096], [8.435, 3.397, 11.602], [7.093, 2.945, 10.174], [3.171, 3.483, 14.108], [5.592, 3.245, 18.53], [4.399, 9.826, 16.111], [0.419, 0.399, 15.739], [8.157, 5.082, 11.72], [7.467, 8.407, 18.79], [2.289, 3.586, 20.332], [3.333, 4.995, 19.722], [2.36, 7.076, 16.564], [2.296, 3.158, 16.744], [9.567, 8.549, 14.513], [4.474, 5.704, 17.93], [7.625, 4.828, 15.424], [7.779, 0.001, 20.214], [7.482, 1.699, 16.665], [10.296, 0.205, 20.15], [4.801, 3.178, 12.965], [4.09, 6.283, 16.074], [2.004, 4.922, 18.26], [5.683, 8.372, 11.483], [2.749, 10.109, 16.852]]}, "structure_after_r2SCAN": {"cell_angstrom": [10.5, 10.5, 29.0], "elements": "O O Si O Si O Si O O O O Si O Si O O Si O O O O O O Si O O O O Si O O O Si Si Si O O Si O O Si O Si O O Si Si O O Si O Si Si O Si Si O O O O O O O O O O O Si O O Si Si O O Hf Hf O O O Hf Hf O O O O Hf Hf O Hf O Hf Hf O O O O O O O Hf Hf O O O O O O O O O Hf Hf O O O Hf Hf O O Hf O Hf O O O O Hf O Hf Hf O Hf Hf O O O O O Hf O Hf O O O O Nb O Li Li Nb O O O O Nb O Nb O O O O Nb O O Nb O O O", "tags": "000011001110110101010000001100001000010110110011101011110100011001001010111221221112122122212111212211112111122112121222212221112221122212121221111111111111111111111111", "positions_angstrom": [[2.664, 7.051, 7.433], [5.564, 3.476, 7.905], [6.219, 0.589, 6.934], [2.446, 10.055, 8.844], [4.249, 4.185, 11.736], [8.209, 9.404, 11.278], [6.163, 3.412, 6.404], [1.375, 8.033, 5.4], [7.751, 7.087, 13.852], [6.678, 6.582, 9.934], [10.082, 7.36, 12.236], [8.824, 4.387, 7.222], [4.866, 5.699, 11.696], [6.605, 9.769, 11.473], [7.292, 1.156, 8.047], [0.814, 5.515, 10.767], [5.41, 6.345, 5.911], [4.098, 7.166, 9.747], [6.736, 7.254, 5.601], [0.041, 10.1, 9.974], [0.376, 8.959, 7.652], [8.032, 5.595, 7.902], [9.531, 3.603, 8.462], [0.558, 3.048, 8.484], [3.46, 4.846, 8.483], [6.916, 9.828, 6.2], [4.921, 8.977, 18.085], [6.276, 0.3, 10.235], [0.179, 8.973, 6.053], [4.008, 6.889, 5.216], [3.392, 2.081, 8.505], [5.607, 4.732, 5.587], [1.147, 4.025, 11.259], [7.649, 8.38, 6.392], [3.836, 6.4, 8.36], [9.908, 4.815, 6.082], [5.872, 1.86, 5.938], [9.398, 7.232, 13.718], [5.21, 6.528, 7.509], [1.2, 7.908, 10.036], [9.44, 10.466, 11.053], [7.77, 8.082, 8.002], [5.361, 6.971, 10.77], [9.321, 6.943, 9.743], [9.162, 8.438, 5.754], [3.307, 0.58, 7.882], [7.935, 6.8, 8.961], [6.424, 0.167, 12.784], [10.404, 3.399, 12.06], [0.934, 4.253, 5.976], [2.598, 4.115, 12.052], [4.21, 3.451, 8.768], [7.276, 1.448, 9.642], [4.38, 8.335, 15.262], [1.061, 9.23, 9.092], [6.848, 6.271, 14.938], [0.987, 2.714, 5.354], [4.498, 3.432, 10.351], [1.383, 4.032, 7.505], [1.86, 5.415, 5.343], [4.829, 0.07, 7.63], [1.243, 3.07, 9.932], [8.759, 1.288, 10.375], [2.594, 0.757, 6.427], [7.766, 3.491, 6.422], [6.399, 7.05, 16.361], [0.278, 0.039, 5.547], [2.464, 6.873, 5.813], [5.325, 5.941, 14.468], [0.528, 1.597, 7.736], [0.077, 6.942, 10.741], [1.073, 1.298, 6.206], [0.673, 3.73, 15.95], [8.107, 0.937, 15.005], [9.563, 4.824, 16.037], [2.502, 9.115, 23.265], [1.032, 9.118, 21.872], [10.099, 0.386, 12.454], [9.003, 9.126, 21.664], [2.504, 2.113, 23.265], [3.572, 9.015, 19.619], [2.853, 2.306, 15.411], [5.047, 7.383, 20.081], [1.357, 0.366, 23.686], [4.671, 0.619, 14.688], [2.503, 5.611, 23.263], [10.42, 3.864, 22.15], [9.824, 3.755, 19.948], [7.757, 5.616, 23.249], [3.801, 7.364, 23.635], [5.166, 7.365, 22.159], [8.961, 1.905, 19.433], [3.8, 0.364, 23.64], [4.944, 4.183, 20.012], [2.489, 7.298, 19.482], [10.042, 7.34, 20.003], [9.003, 2.115, 21.667], [3.267, 4.853, 15.614], [1.035, 5.614, 21.866], [5.164, 0.365, 22.162], [9.156, 5.56, 19.532], [10.098, 6.065, 14.59], [7.685, 2.783, 13.074], [8.778, 3.177, 17.204], [3.749, 9.119, 21.679], [6.986, 2.003, 18.567], [0.338, 8.898, 18.082], [6.233, 0.258, 16.853], [1.429, 2.167, 18.17], [6.278, 9.116, 21.866], [5.167, 3.864, 22.159], [6.036, 1.866, 13.757], [6.261, 2.715, 15.674], [6.281, 2.113, 21.873], [7.335, 5.642, 18.979], [10.422, 7.365, 22.148], [6.194, 7.138, 18.392], [9.054, 7.368, 23.617], [6.61, 0.363, 23.684], [7.756, 9.116, 23.251], [9.006, 5.617, 21.664], [2.997, 1.999, 19.597], [1.356, 3.865, 23.686], [9.052, 0.368, 23.628], [3.753, 2.112, 21.679], [9.223, 0.577, 17.847], [6.398, 10.468, 18.835], [3.875, 2.83, 18.06], [7.758, 2.114, 23.255], [10.418, 0.368, 22.152], [3.801, 3.861, 23.635], [9.756, 10.546, 14.343], [0.947, 0.29, 17.542], [6.281, 5.616, 21.865], [6.611, 3.869, 23.68], [1.359, 7.362, 23.68], [9.955, 5.964, 17.654], [9.051, 3.867, 23.62], [9.305, 9.283, 19.495], [3.752, 5.611, 21.679], [1.233, 7.025, 17.898], [1.034, 2.116, 21.87], [6.612, 7.367, 23.679], [2.344, 10.548, 19.386], [4.828, 0.37, 20.008], [8.47, 3.446, 11.548], [7.107, 2.969, 10.162], [3.159, 3.565, 14.038], [5.671, 3.497, 18.416], [4.481, 9.976, 16.069], [0.548, 0.536, 15.652], [8.248, 5.14, 11.646], [7.54, 8.656, 18.709], [2.369, 3.846, 20.259], [3.41, 5.234, 19.612], [2.406, 7.237, 16.405], [2.367, 3.367, 16.691], [9.672, 8.645, 14.47], [4.558, 5.939, 17.824], [7.688, 4.994, 15.417], [7.869, 0.27, 20.121], [7.569, 1.857, 16.577], [10.367, 0.471, 20.046], [4.807, 3.246, 12.948], [4.159, 6.456, 15.96], [2.09, 5.149, 18.158], [5.695, 8.408, 11.477], [2.847, 10.264, 16.853]]}, "run_times": ["melt and quench of 2 cells with the learned potential PET-MAD, 64 runs (168 atoms): 2,368 to 6,025 s each on 4 vCPUs (AMD EPYC, Intel Xeon).", "r²SCAN relaxation, 128 runs (168 atoms): 86 to 1,017 s each on 16 vCPUs (AMD EPYC, Intel Xeon).", "HSE06 single point, 4 runs (168 atoms): 381 to 480 s each on 16 vCPUs (AMD EPYC)."]}